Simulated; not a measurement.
{"formula": "Sr2BN2F", "space_group": "Pnma", "property": "point defect", "of": {"defect": "Tb on Sr's site", "site": ["Sr", "4c", 0.0262, 0.25, 0.1616]}, "method": {"name": "HSE06 supercell at one k-point, with the atoms held where r²SCAN left them after a search in PBEsol, and corrected for its size, with the 4f electrons of Tb held in the core, as many as Tb³⁺ has", "program": "VASP 6.6.1, with our DFT code for the band gap and the permittivities, and pydefect 0.10.1 for the correction", "known_error": "This sort of defect wasn't checked systematically, but donors' levels deeper than 0.1 eV were 0.3 eV from measured ones on average, and anion vacancies' 0.5 eV; any level at which the 4f shell of Tb gains or loses an electron is missing, and so is any charge that needs one."}, "notes": ["Charges from +1 to −1 were calculated, in a supercell of 72 atoms whose images lie 9.9 Å apart. There, at one mean-value k-point, away from Γ, VASP relaxed twelve defect structures with PBEsol, and then, with r²SCAN, the best at each charge that the defect held. A relaxation stops, often at its first step in the second functional, once it is predicted to gain under 4 meV more in the first or 8 meV in the second, and that gain is counted. One that runs out of steps may have up to 50 meV left. The size correction (after Kumagai and Oba) uses a static permittivity of 9.4 to 10.4 by axis. Of two sites it is on the one that is lowest at a charge of +1, by 0.43 eV in PBEsol. Its other charges were started only there, and on another site its levels may differ.", "The 4f electrons of Tb are held in the core, so any band edge, level or trapping that they would bring is left out.", "This Tb has its usual valence at a charge of +1, so at −1 the last electrons may be trapped on the host's atoms beside it. Only the nearest neighbours are listed, so longer bonds may be left out.", "The remaining notes are on the crystal's structure and ground state.", "The gap in r²SCAN is typically 20 to 30% too narrow, by our tests."], "caution": "Some of these results are doubtful; see the notes after them.", "values": {"host_band_gap_eV": 3.74, "stable_charges": null, "transition_levels": [{"charges": "+1/-1", "above_valence_band_eV": null, "below_conduction_band_eV": null}]}, "structure": {"cell": {"a": 9.865, "b": 3.908, "c": 10.197}, "sites": [["Sr", "4c", 0.0262, 0.25, 0.1616], ["Sr", "4c", 0.1767, 0.25, 0.5201], ["B", "4c", 0.2289, 0.25, 0.8276], ["N", "4c", 0.1472, 0.25, 0.9337], ["N", "4c", 0.3173, 0.25, 0.7293], ["F", "4c", 0.4538, 0.25, 0.1005]], "relaxed_in": "r²SCAN", "starting_structure": "a measured one from the Crystallography Open Database"}, "ground_state": {"method": "r²SCAN", "program": "our DFT code", "energy_above_hull_meV_per_atom": 0, "magnetic_order": "none"}, "notes_on_the_results": {"notes": ["VASP then ran HSE06 on two of the defect's structures and on the perfect cell, with the atoms held. Those are the states that were stable in r²SCAN or might become so, and the hybrid hasn't tested any other charge. The valence-band top is the perfect cell's highest level, moved by r²SCAN's step from its k-point to the true top, and the gap of 3.7 eV is HSE06's by our DFT code.", "As the Fermi level rises through the gap, the defect's charge seems to go from +1 to −1. (+1/−1) isn't settled: at a charge of 0, the search for a trapped electron found only one that has at most a quarter of its orbital on any one atom, and whose depth this method can't give. Such a carrier can still be a small polaron that one atom shares with its neighbours. By r²SCAN or r²SCAN+rVV10, with the self-interaction taken out, most that we examined had over two thirds of their orbital on seven atoms. Whatever that state's energy, the charges +1 and −1 cross 3.67 eV above the valence-band top and 0.07 eV below the conduction-band bottom, so the donor level is at least that deep. The charge of −1 may not be stable at all, since the state at a charge of 0 may lie lower.", "Counting from the valence-band top, the study from r²SCAN's energies, in the same gap, has (+1/−1) unsettled at 3.60 eV. Not all of that study's levels are settled.", "At a charge of +1, it has 5 N at 2.35 to 2.52 Å and 1 F at 2.44 Å, where Sr had 1 F at 2.53 Å and 5 N at 2.58 to 2.77 Å. At a charge of −1, it has 5 N at 2.36 to 2.59 Å, 1 F at 2.50 Å and 1 B at 2.66 Å, where Sr had 1 F at 2.53 Å and 5 N at 2.58 to 2.77 Å.", "HSE06 often makes so wide a gap too narrow, by a few tenths of an eV or, in the widest, by over 2 eV, so levels may lie further from one edge or both than is given, and one just inside the true gap may be missed."]}, "run_times": {"this_property": ["Our DFT code, r²SCAN single point (24 atoms, 24 k-points): 14 s on 4 vCPUs (AMD EPYC).", "Our DFT code, HSE06 single point (24 atoms, 12 k-points): 58 s on 16 vCPUs (AMD EPYC).", "Our DFT code, r²SCAN single point with band energies (24 atoms, 48 k-points, bands at 4 k-points): 24 s on 4 vCPUs (AMD EPYC).", "Our DFT code, r²SCAN DFPT Γ-point phonons, permittivity and Born charges with their ground state (24 atoms, 24 k-points, further k-points of its own for the field's response): 51 s on 16 vCPUs (AMD EPYC).", "pydefect, finite-size charge corrections, 20 runs: 2 to 5 s each on 4 vCPUs (AMD EPYC), summing to 58 s.", "Its runs, timed or not, include those on the perfect crystal, and the semilocal search for the defect's structures."]}}